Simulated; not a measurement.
{"formula": "PuI2Cl", "space_group": "Immm", "property": "band gap", "method": {"name": "HSE06, without phonons or spin–orbit coupling", "program": "dft", "known_error": "We have no test on such magnets, and in our tests on four magnetic dioxides of actinides HSE06 missed the measured gap by 0.3 eV on average."}, "notes": ["The least direct gap is taken within one spin.", "HSE06's band edges were sought on its k-mesh, at points where the ground state's bands lie at or near their edges, and where its own levels pointed to a narrower gap. So a place that symmetry doesn't fix is usually taken from those bands, and is only rough.", "Spin–orbit coupling, which is left out, splits a partly filled f shell, and may change this gap markedly.", "Coordinates of k are in the reciprocal axes of the conventional cell.", "The remaining notes are on the crystal's structure and ground state.", "A partly filled 5f shell has several states in r²SCAN, and a calculation can end in one that is up to 0.1 eV per atom above the lowest, with another gap and another ranking of the magnetic orders.", "r²SCAN puts the filled 5f levels of plutonium too high and the empty ones too low, so the real gap may be much wider than r²SCAN's, as it was by 1.5 to 2 eV in our tests of three dioxides.", "r²SCAN+rVV10 can choose the wrong magnetic order, or give one to a crystal that really has none."], "caution": "The crystal's structure or ground state is in some doubt; see the notes after the results.", "values": {"band_gap_eV": 2.52, "gap_type": "indirect", "valence_top_at": "Γ", "conduction_bottom_at": "near k = (0.33, 0.5, 0)", "least_direct_gap_eV": 3.0, "least_direct_gap_at": "Γ", "band_gap_with_spin_orbit_eV": null}, "structure": {"cell": {"a": 4.47, "b": 5.451, "c": 13.178}, "sites": [["Pu", "2a", 0, 0, 0], ["I", "4j", 0.5, 0, 0.1624], ["Cl", "2d", 0.5, 0, 0.5]], "relaxed_in": "r²SCAN+rVV10", "starting_structure": "a calculated one from the Alexandria database"}, "ground_state": {"method": "r²SCAN+rVV10", "program": "dft", "energy_above_hull_meV_per_atom": 56, "band_gap_eV": 0.79, "band_gap_with_spin_orbit_eV": 0.67, "magnetic_order": "ferromagnetic", "kind_of_order_is_decided_in_this_method": false}, "notes_on_the_results": {"notes": ["Both edges belong to the majority spin.", "HSE06 with spin–orbit coupling isn't set up here for magnets. The change that the coupling makes in r²SCAN+rVV10 would leave a gap of 2.39 eV, but what it does to this partly filled shell there needn't hold in HSE06.", "The remaining notes are on the crystal's structure and ground state.", "The crystal's relaxation moved far from the starting structure.", "The crystal's relaxation began in space group C2/m with 4 atoms in the primitive cell, and ended within 0.03 Å of the higher symmetry of space group Immm.", "The ground state's moments on plutonium are the spins alone, without the orbital moments that spin–orbit coupling brings. The real moments on plutonium, and their order, may be quite different, or they may vanish.", "The magnetic order is undecided, since the lowest states are too close to rank with confidence."]}, "run_times": {"this_property": ["HSE06 single point with band energies, 2 runs (4 atoms, 48 k-points, bands at 3 k-points, spin-polarised): 2.3 to 7.2 min each on 16 vCPUs (Intel Xeon).", "PBEsol+U single point, 2 runs (4 atoms, 16 k-points, spin-polarised): 8 to 11 s each on 4 vCPUs (Intel Xeon).", "PBEsol+U search for the lowest filling of the orbitals (4 atoms, 16 k-points, spin-polarised, light settings): 78 s on 4 vCPUs (Intel Xeon).", "Together these used 2.6 vCPU-hours."]}}